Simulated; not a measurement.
{"formula": "MgAl2O4", "space_group": "Fd-3m", "property": "the elastic constants, and the bulk, shear and Young's moduli, in a hybrid", "method": {"name": "small strains in a hybrid, starting from the crystal as relaxed in PBE0", "program": "dft", "run_in": "PBE0", "as_run": ["The DFT code strained the relaxed crystal in PBE0. Its stresses are corrected for a coarse k-mesh by runs of r²SCAN."], "in_general": "The crystal is strained slightly along each independent direction, in the hybrid that relaxed it and its own magnetic order. Each cell's atoms are relaxed on a coarse k-mesh, and r²SCAN's change of stress on a fine one corrects for that, except in a magnetic or correlated insulator, or where a strain nearly closes r²SCAN's gap. The moduli are Hill's means at 0 K. The DFT code relaxes the crystal and each strained cell's atoms, and gives the stresses. Our own scripts combine them and fit the constants."}, "notes": ["The DFT code strained the relaxed crystal in PBE0. Its stresses are corrected for a coarse k-mesh by runs of r²SCAN."], "structure": {"origin_choice": 2, "cell": {"a": 8.077}, "sites": [["Mg", "8a", 0.125, 0.125, 0.125], ["Al", "16d", 0.5, 0.5, 0.5], ["O", "32e", 0.2636, 0.2636, 0.2636]], "relaxed_in": "PBE0", "starting_structure": "a measured one from the Crystallography Open Database"}, "values": {"bulk_modulus_in_GPa": 202, "shear_modulus_in_GPa": 107, "Young's_modulus_in_GPa": 272}, "notes_on_the_results": {"notes": ["Elastic constants in GPa (atoms relaxed under strains of about 1%): C₁₁ = 284, C₁₂ = 161, C₄₄ = 154.", "A polycrystal, by Hill's mean: bulk modulus 202 GPa, shear modulus 107 GPa, Young's modulus 272 GPa, Poisson's ratio 0.28.", "Held at the hybrid's lattice and not its own, and with its atoms relaxed, r²SCAN gives a bulk modulus of 203 GPa and a shear modulus of 107 GPa."]}, "run_times": {"this_calculation": ["r²SCAN relaxation in a fixed cell for the elastic constants, 3 runs (14 atoms, 5×5×5 k-mesh): from 6 s (3 steps) to 17 s (5 steps) on 4 vCPUs (AMD EPYC), summing to 38 s.", "PBE0 relaxation in a fixed cell for the elastic constants, 2 runs (14 atoms, 3×3×3 k-mesh, 3 steps): 36 to 40 s each on 16 vCPUs (Intel Xeon).", "r²SCAN single point for the elastic constants, 4 runs (14 atoms): from 2 s (3×3×3 k-mesh) to 3 s (5×5×5 k-mesh) on 4 vCPUs (AMD EPYC), summing to 10 s.", "Together these used 23 vCPU-minutes."]}}